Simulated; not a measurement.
{"formula": "Rb2Pa2PuTe6", "space_group": "C2/m", "property": "electric field gradients and quadrupole couplings", "method": {"name": "r²SCAN+rVV10", "program": "dft", "known_error": "In our tests on 74 crystals, none a known magnet or with a U, 83 quadrupole couplings lay typically 10% from the measured ones, but small ones can be far off, and in four salts with nearly degenerate d orbitals Fe's Mössbauer splittings were mostly 1.6 to 3 times too large."}, "notes": ["The gradients are for atoms at rest. Vzz is the tensor's principal value of largest size. A coupling is the size of eQVzz/h, for the isotope's tabulated quadrupole moment Q (Stone, IAEA, INDC(NDS)-0833, 2021). A site's number counts its element's sites in the structure's order.", "Spin–orbit coupling is left out, which can move the gradients at and beside Pa, Pu and Te. In our tests it moved some heavy elements' by next to nothing, and Bi's in Bi₂Se₃ by over half.", "The remaining notes are on the crystal's structure and ground state.", "Few compounds of Pa have been made, so a missing competing phase is likelier than usual.", "A partly filled 5f shell has several states in r²SCAN, and a calculation can end in one that is up to 0.1 eV per atom above the lowest, with another gap and another ranking of the magnetic orders. In our tests, r²SCAN's volumes for metals with moments on uranium, plutonium or americium ran from 6% too small to 15% too large.", "DFT can miss strong correlation in the 5f bands of protactinium and plutonium, so the real states at the Fermi level may be quite different.", "r²SCAN+rVV10 can give a metal moments that are too large, or that the real one lacks, and can choose the wrong order."], "caution": "Some of these results are doubtful; see the notes after them.", "structure": {"cell": {"a": 7.81, "b": 13.554, "c": 8.948, "beta": 106.62}, "sites": [["Rb", "4g", 0, 0.1637, 0], ["Pa", "4h", 0, 0.3322, 0.5], ["Pu", "2c", 0, 0, 0.5], ["Te", "4i", 0.2778, 0, 0.2958], ["Te", "8j", 0.2387, 0.1695, 0.7048]], "relaxed_in": "r²SCAN+rVV10", "starting_structure": "a calculated one from the Alexandria database"}, "values": {"sites": {"Rb": {"Vzz_1e21_V_per_m2": -2.76, "asymmetry": 0.13, "Vzz_axis": "at 44° to its shortest bond (to Te)", "isotope": "87Rb", "quadrupole_coupling_size_MHz": 8.91, "highest_NQR_line_MHz": 4.47}, "Pa": {"Vzz_1e21_V_per_m2": null}, "Pu": {"Vzz_1e21_V_per_m2": null}, "Te1": {"Vzz_1e21_V_per_m2": -0.82, "asymmetry": 0.53}, "Te2": {"Vzz_1e21_V_per_m2": 1.16, "asymmetry": 0.78}}}, "ground_state": {"method": "r²SCAN+rVV10", "program": "dft", "energy_above_hull_meV_per_atom": 19, "magnetic_order": "ferromagnetic", "kind_of_order_is_decided_in_this_method": false}, "notes_on_the_results": {"notes": ["In 10²¹ V/m², Vzz comes out as +1.65 (asymmetry 0.83) at Pa and +9.33 (asymmetry 0.12) at Pu. That isn't given as a value, since the f shell may be partly filled, and this calculation can't be relied on for which of its orbitals are filled.", "At Te1 and Te2, a coarser mesh of k-points may change the gradient by up to a quarter, or by 0.04 × 10²¹ V/m² where it is small.", "The gradients are those of the magnetic state, whose order, uneven filling of the orbitals or slight distortion can give a site a gradient or an asymmetry that the structure's symmetry forbids. Where it makes a site's atoms differ, the largest is given. Vzz runs from −0.87 to +1.16 at Te2. An NQR line leaves out the hyperfine field of that order, which would split it.", "Where the asymmetry is near 1, Vzz's sign and axis say little.", "The remaining notes are on the crystal's structure and ground state.", "The ground state's moments on protactinium and plutonium are the spins alone, without the orbital moments that spin–orbit coupling brings. The real moments on protactinium and plutonium, and their order, may be quite different, and in many such metals they vanish.", "The magnetic order is undecided, since an order that lay near or below parallel spins in rougher runs has no final run on this structure.", "Relaxing the crystal in its magnetic order failed or led to another order, so its structure is not its own minimum.", "A distortion to a lower symmetry shifts atoms by up to 0.02 Å, which is averaged out in the structure that is given.", "Spin–orbit coupling takes the ground state's density of states at the Fermi level from 0.52 to 0.98 per eV per atom. So large a change may come from a sharp peak, and is then unreliable."]}, "run_times": {"this_property": ["r²SCAN+rVV10 single point with electric field gradients, stopped by an error (22 atoms, 224 k-points, spin-polarised): 88 min on 16 vCPUs (Intel Xeon).", "r²SCAN+rVV10 single point with electric field gradients (22 atoms, 224 k-points, spin-polarised): 2.3 h on 16 vCPUs (Intel Xeon).", "r²SCAN+rVV10 single point with electric field gradients (22 atoms, 120 k-points, spin-polarised): 80 min on 32 vCPUs (Intel Xeon).", "r²SCAN+rVV10 single point with electric field gradients, with its SCF unconverged (22 atoms, 120 k-points, spin-polarised): 29 min on 16 vCPUs (Intel Xeon).", "Together these used 110 vCPU-hours."]}}